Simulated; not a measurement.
{"material": "amorphous SiO₂/largely crystalline HfO₂ with an oxide layer of 75% Tc and 25% Na", "family": "dipole layers between amorphous silica and largely crystalline hafnia", "design": {"dopant": "Na", "codopant": "Tc", "share": 75}, "added_cations_1e14_per_cm2": {"Na": 1.81, "Tc": 5.44}, "method": "Learned potentials made this structure. NEP89 quenched the two films, and PET-MAD relaxed them, and then, with every mass set to 25 u, melted the middle of the stack at 5000 K, held it at 3200 K for 4.5 ps, cooled it to 1400 K in 9 ps and then to 100 K, and relaxed it. r²SCAN at 500 eV (PAW, Γ point, dipole correction) then relaxed it for up to 12 steps, towards 0.12 eV/Å. Atoms tagged 0 stayed where the potentials put them, and those tagged 2 moved as one body. The undoped stacks' and crystalline oxides' values were calculated beforehand in the DFT code, with the same PAW files. A threshold shift is the vacuum step of a blank, which is the same stack with a layer of HfO₂, less this stack's. In trials with Tc alone, no chain of bonds joined the silica to the hafnia in 8 of 11 cells. The shift of such a cell is that of two separate faces with the oxide between them, and not of a bonded gate stack.", "check_against_measurements": "This method missed its check: for six elements, differences between mean shifts were 0.32 V off, where 0.25 was allowed and predicting no change gives 0.44. That supports a large change's direction, and not its size. The other quantities are unchecked. No measured shift was compared for Na. No measured shift was compared for Tc.", "limits": "There is no silicon channel, gate metal or fixed charge, and the layer was put at the interface by hand. The potentials have no explicit long-range electrostatics. PET-MAD's energies favour large dipoles more than r²SCAN's do, so it probably exaggerates differences between layers. The slab's free faces can set its gap. The melt's height is fixed by an assumed volume for each oxide, which the added thickness mostly repeats.", "note": "This is one small glass. Its step scatters from glass to glass by 0.6 to 1.2 V, depending on the layer, so only the mean of many is a prediction. A state's shares are as the DFT code divides it among the atoms, and another division would give other shares.", "zero_of_the_shifts": "The blank only adds HfO₂ to HfO₂, which should shift nothing, yet its vacuum step lies 0.26 ± 0.05 V from that of the stack with no layer, for an unknown cause. So the zero of these shifts is unsure by about that much, and those from the blank were mostly more negative than the measured ones.", "left_out_of_the_mean_because": "the gap was under 0.2 eV", "r2SCAN": {"vacuum_step_hafnia_less_silica_eV": -0.984, "slab_gap_eV": 0.024, "highest_filled_state_shares": {"O": 0.95, "Si": 0.05, "Hf": 0.0, "Na": 0.01, "Tc": 0.0}, "lowest_empty_state_shares": {"O": 0.42, "Si": 0.0, "Hf": 0.04, "Na": 0.0, "Tc": 0.54}, "threshold_shift_V": -0.565, "largest_force_left_eV_per_angstrom": 1.084, "dopants": {"Na": {"effective_coordination_number": 3.95, "oxygen_bond_angstrom": 2.373, "share_of_its_oxygens_on_Si": 0.89, "share_of_its_oxygens_on_Hf": 0.11}, "Tc": {"effective_coordination_number": 4.14, "oxygen_bond_angstrom": 1.757, "share_of_its_oxygens_on_Si": 0.11, "share_of_its_oxygens_on_Hf": 0.54}}, "Si_O_Si_bridges": 45, "oxygens_on_one_Si": 6, "O_O_bonds": 0}, "structure_from_the_learned_potentials": {"cell_angstrom": [10.5, 10.5, 31.0], "elements": "O O Si O O O O O O O Si O O O Si Si O O Si Si O O Si Si O O Si O Si Si O Si Si Si Si Si O Si Si O Si O Si O O O O O Si O O O O O O Si O O O O O O O Si O O Si O O O O O Hf O O Hf O O O O O Hf Hf Hf O Hf O O O O Hf O O O Hf O O Hf Hf O O O O O O O Hf O O O Hf Hf Hf O O O O O O O O Hf O O O Hf Hf Hf O Hf O Hf O O Hf O O O O Hf Hf Hf O O Na O O O O O O O Tc O O O Tc O Tc Tc O O O O O O O O O Na Tc Tc O O", "tags": "010111010010110100001001011111000111000000000101000011110111110111111000211212212211112222212211112211211212211121122121221121121222211211221221111111111111111111111111111111", "positions_angstrom": [[8.918, 8.432, 8.25], [3.603, 0.284, 12.298], [9.775, 1.052, 7.016], [8.019, 10.206, 10.019], [9.554, 8.045, 10.724], [5.701, 0.646, 10.894], [4.837, 8.443, 7.848], [10.055, 6.643, 12.979], [6.283, 1.078, 8.463], [0.777, 1.049, 6.428], [6.502, 7.828, 11.728], [5.702, 6.305, 5.419], [0.352, 0.407, 10.933], [4.781, 6.482, 9.804], [7.134, 6.383, 6.291], [0.08, 0.234, 12.482], [3.78, 4.45, 5.164], [2.109, 9.531, 5.304], [1.842, 8.138, 6.145], [5.511, 2.351, 7.818], [7.799, 8.183, 12.673], [2.535, 3.349, 7.118], [4.111, 5.93, 5.815], [7.935, 3.861, 10.32], [6.579, 3.515, 7.595], [9.383, 1.161, 13.18], [0.386, 1.634, 9.806], [4.11, 4.691, 11.679], [9.377, 7.962, 12.345], [8.396, 8.666, 9.735], [4.159, 5.885, 7.439], [8.142, 3.76, 7.317], [2.794, 3.078, 8.687], [2.768, 1.39, 13.146], [2.624, 4.129, 11.423], [0.842, 5.75, 13.352], [8.94, 2.442, 6.716], [2.239, 0.499, 6.002], [9.228, 8.556, 6.659], [8.087, 7.658, 5.89], [5.133, 6.892, 8.282], [8.111, 5.044, 6.292], [3.501, 2.99, 5.853], [4.367, 2.756, 8.887], [4.866, 2.257, 6.343], [0.054, 3.006, 10.48], [2.849, 6.98, 5.496], [6.379, 4.421, 10.265], [3.508, 9.333, 8.177], [3.264, 0.193, 7.283], [6.653, 6.576, 7.834], [2.259, 8.384, 7.714], [7.045, 7.88, 10.18], [1.491, 5.166, 11.989], [2.554, 2.712, 12.219], [4.514, 10.099, 11.151], [0.204, 7.961, 6.202], [2.427, 4.225, 9.79], [7.726, 2.241, 10.438], [6.029, 6.34, 12.089], [5.218, 8.806, 11.856], [1.367, 0.57, 13.387], [8.663, 4.085, 8.828], [6.966, 0.933, 9.943], [3.674, 9.715, 9.776], [8.727, 4.659, 11.418], [5.339, 5.43, 10.936], [1.893, 1.789, 9.142], [1.89, 6.586, 14.272], [9.102, 10.183, 6.407], [2.8, 1.732, 5.071], [9.939, 0.973, 8.636], [10.368, 8.067, 25.502], [3.36, 0.15, 20.259], [6.645, 5.178, 20.23], [6.867, 2.82, 25.505], [3.779, 5.27, 20.193], [1.62, 4.113, 25.876], [3.368, 1.344, 24.115], [8.597, 8.009, 22.056], [10.366, 9.319, 23.919], [3.368, 2.818, 25.503], [3.325, 9.378, 21.828], [10.078, 3.709, 21.752], [1.664, 3.595, 16.83], [8.517, 6.558, 20.65], [8.618, 1.674, 25.929], [3.368, 6.595, 24.117], [6.869, 6.594, 24.117], [8.616, 9.363, 25.877], [8.618, 5.482, 24.404], [8.411, 2.727, 21.828], [10.368, 6.597, 24.113], [1.616, 1.672, 25.927], [0.236, 3.967, 18.592], [1.639, 8.154, 21.976], [1.528, 2.806, 22.081], [6.778, 3.86, 21.857], [3.368, 8.068, 25.504], [5.117, 1.672, 25.928], [5.216, 2.708, 21.364], [10.265, 9.018, 17.604], [10.367, 1.346, 24.116], [1.76, 5.354, 22.076], [8.716, 0.006, 22.307], [5.118, 6.922, 25.929], [1.863, 6.678, 20.551], [6.867, 9.318, 23.92], [10.367, 4.069, 23.922], [5.088, 5.166, 22.336], [7.058, 9.498, 21.728], [2.553, 1.591, 16.609], [6.869, 8.067, 25.504], [9.542, 4.823, 20.036], [6.99, 9.962, 17.437], [5.113, 4.113, 25.877], [8.614, 4.114, 25.879], [8.131, 6.81, 18.513], [6.868, 1.345, 24.117], [6.154, 0.06, 20.169], [8.62, 6.922, 25.929], [5.118, 0.232, 24.404], [7.97, 2.158, 15.493], [5.14, 10.134, 22.369], [3.367, 4.068, 23.919], [3.341, 3.904, 21.757], [4.781, 1.541, 19.629], [1.616, 0.232, 24.401], [0.095, 2.599, 20.02], [5.117, 5.482, 24.404], [5.117, 9.362, 25.877], [8.616, 0.233, 24.404], [6.867, 4.067, 23.921], [3.08, 2.713, 20.073], [1.626, 1.379, 20.589], [1.616, 9.363, 25.875], [5.229, 6.899, 18.596], [8.567, 5.28, 22.274], [3.368, 9.317, 23.92], [10.368, 2.818, 25.505], [10.295, 9.09, 21.744], [1.617, 5.483, 24.404], [1.616, 6.922, 25.929], [4.11, 1.627, 17.709], [10.485, 5.188, 10.108], [8.903, 10.086, 15.446], [6.44, 7.558, 20.978], [0.654, 4.542, 14.486], [6.683, 1.901, 18.781], [0.512, 10.097, 20.004], [10.262, 9.2, 12.936], [8.152, 6.689, 15.709], [2.031, 5.104, 15.712], [3.206, 1.676, 14.675], [10.387, 7.348, 20.43], [3.844, 7.608, 20.882], [7.606, 0.321, 18.735], [9.366, 4.604, 17.179], [9.234, 1.169, 15.018], [1.158, 9.658, 18.25], [0.211, 1.619, 15.775], [1.459, 1.084, 18.366], [8.29, 9.558, 19.886], [1.808, 6.34, 16.82], [9.076, 1.033, 18.242], [2.098, 10.022, 16.673], [1.617, 0.116, 22.264], [2.088, 8.335, 18.873], [3.627, 4.794, 15.358], [1.684, 8.852, 14.612], [5.208, 6.424, 20.181], [8.026, 5.777, 17.107], [6.564, 4.962, 17.105], [1.442, 5.313, 19.115]]}, "structure_after_r2SCAN": {"cell_angstrom": [10.5, 10.5, 31.0], "elements": "O O Si O O O O O O O Si O O O Si Si O O Si Si O O Si Si O O Si O Si Si O Si Si Si Si Si O Si Si O Si O Si O O O O O Si O O O O O O Si O O O O O O O Si O O Si O O O O O Hf O O Hf O O O O O Hf Hf Hf O Hf O O O O Hf O O O Hf O O Hf Hf O O O O O O O Hf O O O Hf Hf Hf O O O O O O O O Hf O O O Hf Hf Hf O Hf O Hf O O Hf O O O O Hf Hf Hf O O Na O O O O O O O Tc O O O Tc O Tc Tc O O O O O O O O O Na Tc Tc O O", "tags": "010111010010110100001001011111000111000000000101000011110111110111111000211212212211112222212211112211211212211121122121221121121222211211221221111111111111111111111111111111", "positions_angstrom": [[8.918, 8.432, 8.25], [3.579, 0.369, 12.24], [9.775, 1.052, 7.016], [8.024, 10.265, 9.998], [9.533, 8.184, 10.742], [5.702, 0.657, 10.894], [4.837, 8.443, 7.848], [10.083, 6.859, 12.937], [6.283, 1.078, 8.463], [0.777, 1.049, 6.428], [6.458, 7.872, 11.708], [5.702, 6.305, 5.419], [0.424, 0.42, 10.894], [4.772, 6.513, 9.804], [7.134, 6.383, 6.291], [0.073, 0.397, 12.437], [3.78, 4.45, 5.164], [2.109, 9.531, 5.304], [1.842, 8.138, 6.145], [5.511, 2.351, 7.818], [7.73, 8.248, 12.666], [2.535, 3.349, 7.118], [4.111, 5.93, 5.815], [7.934, 3.901, 10.326], [6.579, 3.515, 7.595], [9.497, 1.561, 12.931], [0.405, 1.648, 9.776], [4.086, 4.721, 11.646], [9.317, 8.15, 12.353], [8.379, 8.723, 9.721], [4.159, 5.885, 7.439], [8.142, 3.76, 7.317], [2.794, 3.078, 8.687], [2.745, 1.508, 13.036], [2.588, 4.22, 11.341], [0.887, 5.979, 13.215], [8.94, 2.442, 6.716], [2.239, 0.499, 6.002], [9.228, 8.556, 6.659], [8.087, 7.658, 5.89], [5.133, 6.892, 8.282], [8.111, 5.044, 6.292], [3.501, 2.99, 5.853], [4.367, 2.756, 8.887], [4.866, 2.257, 6.343], [0.044, 3.015, 10.438], [2.849, 6.98, 5.496], [6.372, 4.457, 10.25], [3.508, 9.333, 8.177], [3.264, 0.193, 7.283], [6.653, 6.576, 7.834], [2.259, 8.384, 7.714], [7.021, 7.943, 10.168], [1.491, 5.321, 11.868], [2.452, 2.785, 12.081], [4.492, 10.135, 11.13], [0.204, 7.961, 6.202], [2.409, 4.277, 9.716], [7.693, 2.286, 10.455], [6.008, 6.378, 12.075], [5.16, 8.831, 11.845], [1.372, 0.655, 13.357], [8.663, 4.085, 8.828], [6.958, 0.972, 9.946], [3.657, 9.73, 9.768], [8.713, 4.729, 11.406], [5.332, 5.456, 10.927], [1.917, 1.786, 9.135], [1.997, 6.868, 14.044], [9.102, 10.183, 6.407], [2.8, 1.732, 5.071], [9.939, 0.973, 8.636], [10.188, 8.804, 25.167], [3.186, 0.851, 19.947], [6.515, 5.855, 19.917], [6.688, 3.556, 25.17], [3.498, 5.991, 19.887], [1.441, 4.849, 25.541], [3.188, 2.081, 23.78], [8.395, 8.726, 21.732], [10.186, 10.055, 23.584], [3.188, 3.554, 25.167], [3.152, 10.078, 21.508], [9.953, 4.452, 21.442], [1.669, 4.224, 16.7], [8.331, 7.279, 20.32], [8.438, 2.41, 25.594], [3.188, 7.332, 23.782], [6.689, 7.331, 23.781], [8.436, 10.099, 25.542], [8.438, 6.218, 24.069], [8.288, 3.457, 21.524], [10.189, 7.333, 23.778], [1.437, 2.408, 25.592], [0.008, 4.732, 18.271], [1.454, 8.869, 21.623], [1.381, 3.506, 21.788], [6.65, 4.55, 21.539], [3.188, 8.805, 25.169], [4.937, 2.408, 25.593], [5.03, 3.432, 21.144], [10.147, 9.712, 17.289], [10.187, 2.082, 23.781], [1.504, 6.042, 21.745], [8.531, 0.722, 21.962], [4.938, 7.658, 25.594], [1.681, 7.372, 20.242], [6.687, 10.054, 23.585], [10.187, 4.806, 23.587], [4.928, 5.945, 21.952], [6.869, 10.21, 21.4], [2.514, 2.15, 16.392], [6.689, 8.804, 25.168], [9.355, 5.545, 19.711], [6.758, 10.85, 17.172], [4.934, 4.849, 25.542], [8.434, 4.851, 25.544], [7.987, 7.59, 18.163], [6.688, 2.082, 23.782], [5.972, 0.719, 19.832], [8.44, 7.658, 25.594], [4.938, 0.968, 24.069], [8.207, 3.232, 14.918], [4.957, 10.858, 22.035], [3.188, 4.805, 23.584], [3.17, 4.608, 21.442], [4.656, 2.244, 19.398], [1.436, 0.969, 24.066], [-0.01, 3.362, 19.699], [4.938, 6.219, 24.069], [4.937, 10.099, 25.542], [8.436, 0.97, 24.068], [6.687, 4.804, 23.586], [2.937, 3.423, 19.773], [1.475, 2.096, 20.275], [1.436, 10.099, 25.54], [5.041, 7.442, 18.324], [8.394, 6.011, 21.943], [3.188, 10.053, 23.584], [10.188, 3.555, 25.17], [10.099, 9.797, 21.435], [1.437, 6.219, 24.069], [1.436, 7.658, 25.594], [4.059, 2.285, 17.469], [10.451, 5.176, 10.026], [8.567, 11.042, 15.314], [6.264, 8.288, 20.607], [0.784, 4.863, 14.409], [6.572, 2.726, 18.692], [0.333, 10.809, 19.668], [10.063, 9.455, 12.974], [8.788, 7.884, 15.48], [2.27, 5.509, 15.512], [3.222, 1.949, 14.503], [10.183, 8.07, 20.124], [3.694, 8.302, 20.614], [7.474, 1.13, 18.465], [9.203, 5.407, 16.802], [9.252, 1.94, 14.71], [1.033, 10.312, 17.992], [0.274, 2.201, 15.48], [1.337, 1.735, 18.068], [8.167, 10.327, 19.531], [2.475, 6.83, 16.529], [8.886, 1.895, 17.88], [2.068, 10.595, 16.49], [1.438, 0.826, 21.933], [1.91, 8.971, 18.644], [3.743, 4.883, 15.061], [1.828, 9.117, 14.633], [5.03, 7.062, 19.939], [8.119, 6.807, 16.609], [6.597, 6.308, 16.07], [1.18, 6.136, 18.68]]}, "run_times": ["melt and quench of 2 cells with the learned potential PET-MAD, 64 runs (174 atoms): 2,402 to 5,936 s each on 4 vCPUs (AMD EPYC, Intel Xeon).", "r²SCAN relaxation, 128 runs (174 atoms): 200 to 1,229 s each on 16 vCPUs (AMD EPYC, Intel Xeon).", "HSE06 single point, 3 runs (174 atoms): 1,116 to 1,695 s each on 16 vCPUs (Intel Xeon)."]}